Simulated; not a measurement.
{"formula": "Cs2AgNbSe4", "space_group": "Fddd", "property": "core-level shift in X-ray photoemission", "of": {"line": "Ag 3d", "reference": "silver, in space group 225"}, "method": {"name": "r²SCAN without spin–orbit coupling, with a core electron taken out of one atom in a supercell of 48 atoms, and the valence electrons relaxed (ΔSCF). Our own script subtracts the reference crystal's result", "program": "VASP 6.6.1, with our DFT code and pydefect 0.10.1 for a charged supercell's images", "known_error": "In our tests on 31 lines of mostly covalent crystals with a gap and no oxygen or halogen, it missed the measured shifts by 0.3 eV on average, usually too high, and by about 0.9 in diamond, AlN and ZnS, while in ionic oxides most shifts were about 1 eV too high."}, "notes": ["The hole leaves the supercell charged. The screening part includes a correction of +0.39 eV for its periodic images, with the electrons' permittivity of 3.9 to 5.1 that our DFT code gives in r²SCAN.", "Counted from the valence band's top, as the known error's measurements of such crystals are too, a shift tells as much of that top as of the atom's charge. Counted from the Fermi level, as most spectra are, the line would lie higher by up to that top's real distance from the conduction band. The top is r²SCAN's, whose error differs between kinds of state, so a small shift between two crystals with unlike tops may be the functional's.", "A positive shift is a higher binding energy than the reference's. The initial-state part is from the level's depth in the ground state, and the screening part is positive where the hole is screened less well than in the reference. Satellites, vibrations and surfaces are left out.", "The level's depth is from the crystal's own cell, and the screening part from two runs of the supercell with the same settings, with the hole and without. There the hole's atom is a species of its own, and the others may have softer PAW files.", "The reference was calculated at its measured structure.", "The remaining notes are on the crystal's structure and ground state.", "r²SCAN+rVV10 puts Cu's and Ag's filled d levels too high, so such a compound's gap is typically 0.6 to 1.1 eV too narrow, and can close."], "values": {"binding_energy_from_the_valence_band_top_eV": 367.76, "binding_energy_shift_eV": -0.54, "initial_state_part_eV": -1.39, "screening_part_eV": 0.86, "counted_from": "the valence band's top", "reference_counted_from": "the Fermi level"}, "structure": {"origin_choice": 2, "cell": {"a": 6.097, "b": 14.423, "c": 25.071}, "sites": [["Cs", "16g", 0.125, 0.125, 0.4442], ["Ag", "8a", 0.125, 0.125, 0.125], ["Nb", "8b", 0.125, 0.125, 0.625], ["Se", "32h", 0.0965, 0.2761, 0.9316]], "relaxed_in": "r²SCAN+rVV10", "starting_structure": "a measured one from the Crystallography Open Database"}, "ground_state": {"method": "r²SCAN+rVV10", "program": "our DFT code", "energy_above_hull_meV_per_atom": 0, "magnetic_order": "none"}, "run_times": {"this_property": ["Our DFT code, r²SCAN DFPT permittivity and Born charges with their ground state (16 atoms, 40 k-points, further k-points of its own for the field's response): 28 s on 16 vCPUs (AMD EPYC).", "pydefect, image-charge correction: 2 s on 4 vCPUs (AMD EPYC).", "Its runs, timed or not, include those on its reference."]}}